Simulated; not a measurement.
{"formula": "LaNi3In6", "space_group": "Pmmn", "property": "surface energy and work function", "of": {"face": "(0 1 0)", "termination": "Ni, with half a plane of In at 0.18 Å, half a plane of In at 0.91 Å and LaNiIn2 at 2.47 Å beneath it as cut"}, "method": {"name": "r²SCAN on a slab", "program": "dft", "known_error": "In our r²SCAN tests, work functions were 0.2 eV too low on average and up to 0.7 (37 faces of 16 crystals), and five elements' mean surface energies within 21% of measurement; compounds' are untested."}, "notes": ["The slab has no spin, so any moment that Ni would take up at the face is left out.", "The surface stress is rough: in our test on one face of a metal, it went from 0.8 to 1.9 N/m with the mesh and the thickness.", "The cut isn't flat, but goes round some atoms.", "The cut breaks 26.3 In–In (3.00 to 3.34 Å), 22.6 Ni–In (2.59 to 2.74 Å), 7.5 La–In (3.50 to 3.88 Å) and 7.5 Ni–Ni (2.64 to 2.94 Å) bonds per nm², for the two new faces together.", "The slab is bare and stoichiometric. A learned potential (PET-OMat) chose its cut and starting positions, from which r²SCAN relaxed it. A reconstruction may have been missed, and no other thickness was tried."], "caution": "Some of these results are doubtful; see the notes after them.", "structure": {"origin_choice": 2, "cell": {"a": 4.383, "b": 7.573, "c": 12.131}, "sites": [["La", "2a", 0.25, 0.25, 0.1784], ["Ni", "2b", 0.25, 0.75, 0.0362], ["Ni", "4e", 0.25, 0.5758, 0.4341], ["In", "2a", 0.25, 0.25, 0.489], ["In", "2b", 0.25, 0.75, 0.25], ["In", "4e", 0.25, 0.0521, 0.9173], ["In", "4e", 0.25, 0.5439, 0.6592]], "relaxed_in": "r²SCAN", "starting_structure": "a calculated one from the Materials Project", "slab": {"atoms": 40, "thickness_A": 15.1, "surface_cell": {"a": 4.38, "b": 12.13, "gamma": 90.0}}}, "values": {"surface_energy_J_per_m2": 1.28, "work_function_eV": 3.86, "tensile_surface_stress_averaged_over_directions_N_per_m": 0.9, "outer_atoms_move_out_from_slab_middle_A": {"Ni": -2.59}}, "ground_state": {"method": "r²SCAN", "program": "dft", "energy_above_hull_meV_per_atom": 13, "magnetic_order": "none"}, "notes_on_the_results": {"notes": ["Relaxing forms new Ni–Ni bonds of 2.37 Å in place of severed ones.", "It moves Ni atoms by up to 2.6 Å, so the values are of a face that has rearranged, and may no longer end as it was cut.", "Another cut of this face gives 1.19 J/m²."]}, "run_times": {"this_property": ["The learned potential PET-OMat, first guess at the structure, which DFT may not use (20 atoms): 10 s on 4 vCPUs (Intel Xeon).", "The learned potential PET-OMat, screening and relaxations of candidate slabs, 3 runs (at most 112 atoms): from 97 s (1 face) to 3.1 min (13 faces) on 16 vCPUs (AMD EPYC), summing to 7.6 min.", "r²SCAN relaxation in a fixed cell, 5 runs (cell with vacuum): from 29 s (20 atoms, 45 k-points, 4 steps) to 88 s (40 atoms, 27 k-points, 6 steps) on 16 vCPUs (AMD EPYC), summing to 4.8 min.", "r²SCAN single point, 9 runs: from 36 s (20 atoms, 104 k-points, cell with vacuum) to 92 s (40 atoms, 312 k-points) on 16 vCPUs, summing to 9.4 min.", "Together these used 5.8 vCPU-hours.", "These runs were for 5 cuts of its faces together."]}}